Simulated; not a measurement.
{"formula": "La2PdPt4Al3", "space_group": "P-4m2", "property": "electric field gradients and quadrupole couplings", "method": {"name": "r²SCAN", "program": "dft", "known_error": "In our tests on 74 crystals, 83 quadrupole couplings of various elements lay typically 10% from the measured ones, and within 25% four times in five, though small ones can be far off."}, "notes": ["Spin–orbit coupling is left out, which can move the gradients at and beside Pt. In our tests it moved some heavy elements' by next to nothing, and Bi's in Bi₂Se₃ by over half."], "caution": "Some of these results are doubtful; see the notes after them.", "structure": {"cell": {"a": 4.15, "c": 11.263}, "sites": [["La", "2g", 0, 0.5, 0.2416], ["Pd", "1a", 0, 0, 0], ["Pt", "1c", 0.5, 0.5, 0.5], ["Pt", "1d", 0, 0, 0.5], ["Pt", "2g", 0, 0.5, 0.8451], ["Al", "1b", 0.5, 0.5, 0], ["Al", "2g", 0, 0.5, 0.6237]], "relaxed_in": "r²SCAN", "starting_structure": "a calculated one from the Alexandria database"}, "values": {"sites": null}, "ground_state": {"method": "r²SCAN", "program": "dft", "energy_above_hull_meV_per_atom": 81, "magnetic_order": "none"}, "notes_on_the_results": {"notes": ["The gradients are for atoms at rest. Vzz is the tensor's principal value of largest size, in 10²¹ V/m², and η its asymmetry. A site's number counts its element's sites in the structure's order. None is given as a value, since a gradient at Pt didn't settle.", "The gradient at Pt1 didn't settle, since its Vzz of about +0.80 changes by 0.23 on a coarser mesh of k-points.", "At Pt2, Vzz = +1.39 along c and η = 0. A coarser mesh of k-points changes it by 11%.", "At Pt3, Vzz = −23.7 along c (towards a neighbouring Al) and η = 0.33.", "By Löwdin's projections, Pt2's d orbitals hold 9.01 electrons, and dxy + dx²−y² − (dxz + dyz)/2 − dz² is −0.07, with z along the axis of Vzz; Pt3's d orbitals hold 9.02 electrons, and dxy + dx²−y² − (dxz + dyz)/2 − dz² is +0.03, with z along the axis of Vzz. These counts move charge from anions to cations, so they compare only between sites with like neighbours, and to about 0.03 electron. A positive imbalance makes Vzz more positive, but uneven p orbitals, which aren't counted, often outweigh it.", "Vzz at other sites: La −5.35 (with η = 0.99, so of unsure sign), Pd −1.91, Al1 −1.46, Al2 −1.70.", "At another element's site that isn't called unsure, a coarser mesh of k-points may change the gradient by up to a quarter, or by 0.04 × 10²¹ V/m² where it is small."]}, "run_times": {"this_property": ["r²SCAN single point with electric field gradients (10 atoms, 1,960 k-points, 800 eV cutoff): 57 s on 16 vCPUs (AMD EPYC).", "r²SCAN single point with electric field gradients (10 atoms, 968 k-points, 800 eV cutoff): 2.8 min on 4 vCPUs (AMD EPYC).", "r²SCAN single point (10 atoms, 432 k-points): 40 s on 4 vCPUs (AMD EPYC).", "Together these used 29 vCPU-minutes."]}}